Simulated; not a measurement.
{"formula": "TlCuPdF5", "space_group": "Imma", "property": "orbital make-up of the electronic states", "method": {"name": "r²SCAN+U (U = 3 eV on Cu), with Löwdin's projections of the states", "program": "our DFT code", "known_error": "In our tests on eleven compounds of Cr to Ni, VASP's U, which acts on other orbitals than our DFT code's, gave the d states 1 to 9 points more of the valence edge, in one made the lowest empty state another band's, and moved the d states' centre up by up to 0.4 eV and the anion's p down by up to 0.6 in the five where those were compared, while another choice of orbitals often changes a share by 10 to 60% of itself."}, "notes": ["Our DFT code projects the states on free atoms' orbitals, made orthogonal by Löwdin's method, and our own script averages over energy, so counts and shares are approximate.", "A shell's centre is the mean energy of the middle 80% of its filled states, over all its element's atoms, and its marks are the means around their 10% and 90% points. Its count includes its share of the bonds, so a formally empty shell has one too.", "What a shell has below the lowest energy that is counted, as in the 2s bands of N, O and F, is left out, so its count can be short.", "Energies are from the valence-band top, and states are counted down to −12 eV, or −17 for Tl 6s. A shell may have gaps between its marks, so its centre is a mean and needn't be a level. Weight in a distant band can pull a mark far out, and the centre too.", "The U lowers the filled states of the shell that it acts on and raises the empty ones, so these figures depend on its size.", "The shares of the highest filled and the lowest empty state are means over any states that are degenerate with them. Those within 0.3 eV can differ, since a flatter band nearby can outweigh that state.", "The rest of the states lies in shells that aren't named, such as most elements' outer s, or in no orbital, as between the atoms. Most metals' empty p shells aren't projected on, so their neighbours' counts and shares take in part of that weight.", "These states are calculated without spin–orbit coupling, which would split Tl 6p.", "The remaining notes are on the crystal's structure and ground state.", "In our tests on five chlorides and bromides, the gap in r²SCAN with a U was up to 1.5 eV too narrow. We have tested no fluoride, whose gap may be several eV too narrow.", "r²SCAN+U can choose the wrong magnetic order, or give one to a crystal that really has none.", "Where Cu is beyond divalent, the gap and the moments can be false: r²SCAN with a U gave both to LaCuO₃, whose films are paramagnetic metals (Wang et al., arXiv:2504.07369, 2025)."], "caution": "The crystal's structure or ground state is in some doubt; see the notes after the results.", "values": {"filled_shells": {"Tl 6s": {"electrons_per_atom": 1.9, "centre_eV": -3.61, "lower_mark_eV": -6.7, "upper_mark_eV": -2.3}, "Tl 6p": {"electrons_per_atom": 0.4, "centre_eV": -5.07, "lower_mark_eV": -7.0, "upper_mark_eV": -2.2}, "Cu 3d": {"electrons_per_atom": 9.1, "centre_eV": -4.96, "lower_mark_eV": -7.3, "upper_mark_eV": -3.0}, "Pd 4d": {"electrons_per_atom": 8.4, "centre_eV": -2.32, "lower_mark_eV": -6.4, "upper_mark_eV": -1.0}, "F 2p": {"electrons_per_atom": 5.6, "centre_eV": -5.19, "lower_mark_eV": -7.1, "upper_mark_eV": -3.0}}, "shares_within_0.3_eV_of_the_valence_band_top_percent": {"Pd 4d": 83, "F 2p": 11, "the rest": 6}, "shares_within_0.3_eV_of_the_conduction_band_bottom_percent": {"Cu 3d": 55, "Pd 4d": 21, "F 2p": 16, "Tl 6p": 1, "Tl 6s": 1, "the rest": 6}, "shares_of_the_highest_filled_state_percent": {"Pd 4d": 82, "F 2p": 12, "Cu 3d": 1, "the rest": 5}, "shares_of_the_lowest_empty_state_percent": {"Cu 3d": 44, "Pd 4d": 32, "F 2p": 13, "Tl 6p": 3, "the rest": 8}}, "structure": {"cell": {"a": 6.309, "b": 7.235, "c": 10.85}, "sites": [["Tl", "4e", 0, 0.25, 0.5849], ["Cu", "4a", 0, 0, 0], ["Pd", "4c", 0.25, 0.25, 0.25], ["F", "4e", 0, 0.25, 0.9444], ["F", "16j", 0.2467, 0.0579, 0.1207]], "relaxed_in": "r²SCAN+U (U = 3 eV on Cu)", "starting_structure": "a calculated one, made by putting other elements into a structure from the Materials Project or the Crystallography Open Database and relaxing it with the learned potential PET-OMat"}, "ground_state": {"method": "r²SCAN+U", "program": "our DFT code", "energy_above_hull_meV_per_atom": 19, "magnetic_order": "antiferromagnetic"}, "notes_on_the_results": {"notes": ["The remaining notes are on the crystal's structure and ground state.", "The electrons with a U may settle in several states, and this is the lowest that a search found in this cell."]}, "run_times": {"this_property": ["Our DFT code, r²SCAN+U single point with density of states (16 atoms, 6×6×6 k-mesh, 10×10×10 k-mesh for the density of states, spin-polarised): 2.4 min on 16 vCPUs (Intel Xeon)."]}}